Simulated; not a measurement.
{"formula": "Sr5Al2Sb6", "space_group": "Pnma", "property": "point defect", "of": {"defect": "C on Sb's site", "site": ["Sb", "8d", 0.1731, 0.5557, 0.1703]}, "method": {"name": "r²SCAN+rVV10 supercell at one k-point, searched from several starting structures in PBEsol, corrected for its size, and set against HSE06's band edges", "program": "VASP 6.6.1, with our DFT code for the band edges and the permittivity, and pydefect 0.10.1 for the correction", "known_error": "Twenty-four acceptors' levels were 0.26 eV from measured ones on average, and mostly too deep; formation energies were 0.5 eV off for Schottky and Frenkel pairs, nearly all in halides, and a like calculation of neutral oxygen vacancies was 0.8 eV off."}, "notes": ["Charges from +1 to −1 were calculated, in a supercell of 52 atoms whose images lie 10.4 Å apart. There, at one mean-value k-point, away from Γ, VASP relaxed twelve defect structures with PBEsol, and then, with r²SCAN+rVV10, the best at each charge that the defect held. A relaxation stops, often at its first step in the second functional, once it is predicted to gain under 4 meV more in the first or 8 meV in the second, and that gain is counted. One that runs out of steps may have up to 50 meV left. The size correction (after Kumagai and Oba) uses a static permittivity of 16 to 21 by axis. Of three sites it is on the one that is lowest at a charge of −1, by 1.09 and 2.45 eV in PBEsol. Its other charges were started only there, and on another site its levels may differ. Of the five sites that Sb has, only three were calculated.", "Only the nearest neighbours are listed, so longer bonds may be left out.", "The remaining notes are on the crystal's structure and ground state.", "Without spin–orbit coupling, a narrow gap in r²SCAN+rVV10 of a compound of Sb, Te, Hg or Tl can be too wide as well as too narrow."], "caution": "Some of these results are doubtful; see the notes after them.", "values": {"host_band_gap_eV": 1.29, "stable_charges": [0, -1], "transition_levels": [{"charges": "0/-1", "above_valence_band_eV": 0.02, "below_conduction_band_eV": 1.27, "kind": "shallow acceptor"}], "formation_energy_with_fermi_level_at_valence_band_top_eV": {"+1": 3.62, "0": 3.14, "-1": 3.16}, "formation_energy_with_fermi_level_in_mid_gap_eV": 2.52, "growth_for_these_energies": {"favours_the_defect": "most", "chemical_potentials_from_elements_at_0_K_eV": {"C": 0.0, "Sb": -0.18}, "in_equilibrium_with": ["elemental C", "solid Sr₃AlSb₃ from the Materials Project", "solid Al₄C₃ from the Materials Project"]}}, "structure": {"cell": {"a": 12.142, "b": 10.366, "c": 13.404}, "sites": [["Sr", "4c", 0.1618, 0.25, 0.1862], ["Sr", "8d", 0.0804, 0.0257, 0.763], ["Sr", "8d", 0.1688, 0.0212, 0.4648], ["Al", "4c", 0.3114, 0.25, 0.799], ["Al", "4c", 0.4216, 0.25, 0.5665], ["Sb", "4c", 0.1491, 0.25, 0.9359], ["Sb", "4c", 0.3549, 0.25, 0.3779], ["Sb", "4c", 0.4542, 0.25, 0.1213], ["Sb", "4c", 0.5018, 0.25, 0.9095], ["Sb", "8d", 0.1731, 0.5557, 0.1703]], "relaxed_in": "r²SCAN+rVV10", "starting_structure": "a calculated one from the Materials Project"}, "ground_state": {"method": "r²SCAN+rVV10", "program": "our DFT code", "energy_above_hull_meV_per_atom": 0, "magnetic_order": "none"}, "notes_on_the_results": {"notes": ["Aligned by the mean electrostatic potential, HSE06's valence-band top lies 0.16 eV below r²SCAN+rVV10's, and its conduction-band bottom 0.08 eV above r²SCAN+rVV10's, whose gap is 1.05 eV with the supercell's settings. These values leave out spin–orbit coupling, which narrows the ground state's gap by 0.07 eV. Unless it is said below, a deep level stays put while those edges move, so its depth changes by that edge's shift.", "The level (0/−1) is shallow: no deeper state of its hole was found by a search that began in PBEsol, and a hydrogen-like model with a calculated band mass of 0.49 free-electron masses binds it by roughly 0.021 eV. No positive state was found to be stable in the gap (though the crossing (+1/−1) lies only 0.23 eV inside the valence band).", "At a charge of −1, it has 2 Al at 2.01 Å and 2 Sr at 2.91 to 3.13 Å, where Sb had 2 Al at 2.66 to 2.70 Å and 2 Sr at 3.18 to 3.22 Å, and lies 0.3 Å off the site.", "At a charge of +1 it or the atoms near it can rearrange, but the best such structure that was found misses being stable by 0.47 eV where it comes nearest: it has 2 Al at 1.96 Å and 1 Sr at 3.31 Å, where Sb had 2 Al at 2.66 to 2.70 Å and 2 Sr at 3.18 to 3.22 Å (of which 1 Sr is now 4.59 Å away), and lies 1.2 Å off the site.", "Another form of this crystal is 2 meV per atom lower, so this one may be unstable to a distortion that this supercell can't hold."]}, "run_times": {"this_property": ["Our DFT code, r²SCAN single point, 2 runs (52 atoms): 15 s (8 k-points) and 30 s (24 k-points) on 16 vCPUs (AMD EPYC).", "Our DFT code, r²SCAN single point with band energies, 4 runs (52 atoms): from 29 s (3×3×3 k-mesh, bands at 4 k-points) to 73 s (8 k-points, bands at 43 k-points) on 16 vCPUs (AMD EPYC), summing to 3.2 min.", "Our DFT code, HSE06 single point with band energies (52 atoms, 4 k-points, bands at 2 k-points): 38 min on 32 vCPUs (AMD EPYC).", "Our DFT code, r²SCAN DFPT Γ-point phonons, permittivity and Born charges with their ground state (52 atoms, 3×3×3 k-mesh, further k-points of its own for the field's response): 17 min on 16 vCPUs (AMD EPYC).", "pydefect, finite-size charge corrections, 11 runs: 2 to 3 s each on 4 vCPUs (AMD EPYC), summing to 28 s.", "Its runs, timed or not, include those on the perfect crystal, and any on an element, but not those behind its hull of competing phases."]}}